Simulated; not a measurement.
{"formula": "Y2ZnInAl", "space_group": "P2_1/m", "property": "magnetic moments under pressure", "method": {"name": "r²SCAN, from cells of slightly less and more volume with the shape and atoms relaxed, at 0 K", "program": "dft", "known_error": "In our tests of r²SCAN on three strongly magnetic metals, the net moment's fall with pressure was within 12% of the measured one in two of them, but three times too small in YFe₂, and in 29 crystals whose d ln m/d ln V was 1 or more, another meta-GGA found no magnetic order in half, and typically differed by a factor of two in the rest."}, "caution": "The crystal's structure or ground state is in some doubt; see the notes after the results.", "structure": {"cell": {"a": 7.509, "b": 4.396, "c": 7.55, "beta": 109.17}, "sites": [["Y", "2e", 0.0542, 0.25, 0.2012], ["Y", "2e", 0.6306, 0.25, 0.3779], ["Zn", "2e", 0.0696, 0.25, 0.586], ["In", "2e", 0.6603, 0.25, 0.8429], ["Al", "2e", 0.2986, 0.25, 0.9199]], "relaxed_in": "r²SCAN", "starting_structure": "a calculated one from the Alexandria database"}, "values": {"log_moment_slope_with_log_volume": 0.55, "hydrostatic_bulk_modulus_GPa": 66.2}, "ground_state": {"method": "r²SCAN", "program": "dft", "energy_above_hull_meV_per_atom": 92, "magnetic_order": "ferromagnetic", "kind_of_order_is_decided_in_this_method": false}, "notes_on_the_results": {"notes": ["With 2% less and more volume (steps of 0.02 in ln V), and the shape and atoms relaxed, in the same magnetic order, the pressure changes by +1.38 and −1.26 GPa, which is a bulk modulus of 66.2 GPa. Each 1% of volume changes a by 0.38%, b by 0.26% and c by 0.38%, and the angles too.", "The integral of the spin density's size, which is 0.18 μB per atom, changes by −1.16% when squeezed and by +1.02% when stretched, so d ln m/d ln V is 0.55. The net moment changes by −0.014 and +0.015 μB per formula unit.", "The remaining notes are on the crystal's structure and ground state.", "The magnetic order is undecided, since a rougher run with opposed spins, which are slight within the atomic spheres, ended near or below parallel spins and wasn't followed up. DFT often gives a metal weak moments that the real one lacks, so this one's may not be real."]}, "run_times": {"this_property": ["r²SCAN relaxation in a fixed cell, 9 runs (10 atoms, 384 k-points, spin-polarised): from 66 s (3 steps) to 2.2 min (4 steps) on 16 vCPUs (Intel Xeon), summing to 14 min."]}}